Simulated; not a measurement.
{"formula": "SrZnFe(PO4)2", "space_group": "P-1", "property": "refractive index and optical absorption", "method": {"name": "r²SCAN+U by independent particles, moved to HSE06's gap, without excitons, local fields, phonons or spin–orbit coupling", "program": "dft", "known_error": "We have no test on magnets, and in our tests on 54 other crystals with direct gaps over 1.2 eV, it missed the refractive index measured below the gap by 3% on average."}, "notes": ["In a magnet one shift for all transitions is crude, and those within an ion's own shell, which colour many such crystals, are missing.", "The onsets share the error of HSE06's gap. In our tests on 44 magnetic insulators of 3d metals, HSE06 missed the measured gap, mostly an edge of absorption, by 0.7 eV on average, and was usually too wide.", "The remaining notes are on the crystal's structure and ground state.", "In our tests on oxides, the gap in r²SCAN with a U missed measured ones by 0.5 eV on average, and was about as often too wide as too narrow.", "r²SCAN+U can choose the wrong magnetic order, or give one to a crystal that really has none."], "values": {"refractive_index_at_long_wavelengths": 1.72, "electronic_permittivity": 2.97, "refractive_index_at_589_nm": 1.74, "refractive_index_at_589_nm_by_polarisation": {"at 34° from b": 1.73, "at 56° from b": 1.74, "at 35° from c": 1.76}, "birefringence_at_long_wavelengths": 0.03, "birefringence_at_589_nm": 0.031, "abbe_number": 56, "onset_of_direct_absorption_at_1_per_μm_eV": 4.04, "onset_above_band_gap_eV": 0.22, "onset_of_direct_absorption_at_10_per_μm_eV": 6.78, "direct_absorption_at_589_nm_per_μm": 0, "efficiency_of_an_ideal_solar_cell_0.5_μm_thick_by_direct_absorption_percent": 0.0}, "structure": {"cell": {"a": 5.466, "b": 6.814, "c": 9.399, "alpha": 107.44, "beta": 105.84, "gamma": 98.02}, "sites": [["Sr", "2i", 0.1946, 0.2478, 0.4498], ["Zn", "2i", 0.3543, 0.2454, 0.86], ["Fe", "2i", 0.0721, 0.786, 0.9448], ["P", "2i", 0.1655, 0.6913, 0.2721], ["P", "2i", 0.4581, 0.7775, 0.7989], ["O", "2i", 0.0217, 0.3041, 0.8869], ["O", "2i", 0.1027, 0.8475, 0.4034], ["O", "2i", 0.1017, 0.4645, 0.2698], ["O", "2i", 0.262, 0.9244, 0.8094], ["O", "2i", 0.2574, 0.0857, 0.1389], ["O", "2i", 0.389, 0.6315, 0.6298], ["O", "2i", 0.4262, 0.6586, 0.9144], ["O", "2i", 0.4555, 0.7581, 0.286]], "relaxed_in": "r²SCAN+U (U = 2.5 eV on Fe)", "starting_structure": "a calculated one from the Materials Project"}, "ground_state": {"method": "r²SCAN+U", "program": "dft", "energy_above_hull_meV_per_atom": 9, "magnetic_order": "antiferromagnetic"}, "notes_on_the_results": {"notes": ["Every transition is moved up by 0.63 eV, which makes the least direct gap 3.82 eV, as in HSE06. That is also its band gap.", "The transition across r²SCAN+U's least direct gap is weak: its Kane energy 2|p|²/m is 0.01 eV, as a mean over polarisations. The first transition at that point whose mean Kane energy is 1 eV or more lies 2.76 eV higher.", "Some polarisation reaches 1 per μm at 4.02 eV, and each has done so by 5.46 eV. But they don't all reach it at once until 5.78 eV."]}, "run_times": {"this_property": ["HSE06 single point with band energies (52 atoms, 8 k-points, bands at 4 k-points, spin-polarised): 78 s on 32 vCPUs (AMD EPYC).", "r²SCAN+U single point with independent-particle optics, 2 runs (52 atoms, 80 k-points, spin-polarised): 4.8 min (1 k-point for the optics, 117 empty bands) and 59 min (181 empty bands) on 16 vCPUs (AMD EPYC).", "Together these used 18 vCPU-hours."]}}